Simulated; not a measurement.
{"material": "I4/mcm Ir₃Si(001) on Fm-3m CoSi₂(110)", "family": "joints between two conductors", "design": {"substrate": "CoSi2", "film": "Ir3Si", "fit": 1}, "method": "One abrupt interface between two stoichiometric slabs in vacuum, at 0 K, with the film strained to the substrate. Indices are on the axes of each space group's standard setting. Each crystal was relaxed beforehand in r²SCAN+rVV10 in VASP. The learned potential PET-MAD ranked its faces and endings, and with D3 chose the arrangement, and but for magnetic metals and some other magnets set the film's thinning and inner displacements and each slab's far face, which DFT holds as they are. r²SCAN+rVV10 in our DFT code (PAW, 480 eV, dipole correction) relaxed up to 6 Å on each side of the interface, and the same atoms of each slab alone, for up to three pairs of endings. The values are those of the pair with the highest work of separation less the cost of its two cuts, which is the potential's less what the bare slabs gain in DFT.", "check_against_measurements": {"summary": "The works were compared with published values for 30 pairs. The 6 pairs of solid elements, whose values rest on estimated surface energies, were 0.27 J/m² off (root mean square), but the 24 of a metal on a carbide, nitride or boride, mostly measured as liquid drops and then raised by 28% (the median by which the solid metals' calculated surface energies exceed their liquids' measured surface tensions), were 1.3 J/m² too high on average, and their differences hardly beat predicting none (1.15 against 1.26 J/m²). The work functions of 41 faces, nearly all of elements, were 0.31 eV off, and 0.11 eV too low on average. Works between other compounds, and the distance, are unchecked. About a fifth of the library was added after this comparison: most of its magnets, ordered alloys and semimetals, every crystal of over 24 atoms, and those with Pr, Nd or a noble gas.", "properties": {"work of separation": {"bar": "missed, with an error in a change of 1.18 J/m², against a bar of 0.45 and 1.44 for predicting no change", "least_change_taken_as_resolved": "1.45 J/m²"}, "contact potential": {"bar": "missed, with an error in a change of 0.41 eV, against a bar of 0.30 and 0.82 for predicting no change", "least_change_taken_as_resolved": "0.45 eV"}}}, "warnings": ["Nothing tests how far the two crystals would react in time, or whether this interface could be grown. Other faces, endings or oxygen contents can give very different values."], "substrate": {"formula": "CoSi2", "space_group": "Fm-3m", "lattice_lengths_A": [5.308, 5.308, 5.308], "face": "(110)", "cells_in_the_ending": 1, "outer_planes_before_relaxing": "CoSi₂, CoSi₂ at 1.9 Å", "on_the_relaxed_bare_face": "each element's outermost atom lies at a depth of 0.0 Å for Co and 0.1 Å for Si", "bare_work_function_eV": 5.03}, "film": {"formula": "Ir3Si", "space_group": "I4/mcm", "lattice_lengths_A": [5.228, 5.228, 7.962], "face": "(001)", "cells_in_the_ending": 1, "outer_planes_before_relaxing": "Ir₄, Ir₂Si₂ at 2.0 Å", "on_the_relaxed_bare_face": "each element's outermost atom lies at a depth of 0.0 Å for Ir and 1.9 Å for Si", "note": "The lattice lengths are the unstrained crystal's, and the bare levels the strained film's.", "bare_work_function_eV": 5.38}, "fit": "3 cells of Ir₃Si(001) on 4 of CoSi₂(110), with [110] along [1-10], in 79.7 Å² and 156 atoms; the film is strained by +1.5% and −4.3% in the plane and +1.1% along its normal", "values": {"work_of_separation_J_per_m2": 5.14, "shortest_distance_across_A": 2.32, "contact_potential_eV": 0.36}, "standard_errors": {}, "definitions": {"work_of_separation_J_per_m2": "The energy to part the interface into two relaxed slabs, with the film still strained.", "shortest_distance_across_A": "The shortest distance between an atom of the substrate and one of the film.", "contact_potential_eV": "The film's work function less the substrate's, on the bare faces that join."}, "search": ["the learned potential PET-MAD, with D3's dispersion, relaxed 32 placings of 2 pairs of endings, and has a work of separation of 5.00 J/m² for this one", "CoSi₂ ends, before relaxing and in one cell of its face, in CoSi₂, CoSi₂ at 1.9 Å", "Ir₃Si ends, before relaxing and in one cell of its face, in Ir₄, Ir₂Si₂ at 2.0 Å"], "other_endings": ["in the same DFT with Ir₃Si ending in Ir₂Si₂, Ir₄ at 2.0 Å, which ranks 0.84 J/m² behind: contact potential −0.17 eV and work of separation 4.30 J/m², with a bare work function of 4.86 eV for Ir₃Si and Si–Co nearest across (its joined cell's furthest atom, of Si, moved 0.28 Å)"], "bonding": "shortest distance across 2.32 Å (Ir–Si, the film's atom first); contacts within 1.17 times their covalent radii and 0.7 Å of both atoms' shortest: Ir–Si 32.6 per nm² at 2.32–2.92 Å, Ir–Co 15.1 per nm² at 2.50–2.78 Å", "structure": {"cell_A": [[-7.507, 0.0, 0.0], [-3.753, -10.616, 0.0], [0.0, 0.0, 38.4]], "symbols": "Co Si Si Co Si Si Co Si Si Co Si Si Co Si Si Co Si Si Co Si Si Co Si Si Co Si Si Co Si Si Co Si Si Co Si Si Co Si Si Co Si Si Co Si Si Co Si Si Co Si Si Co Si Si Co Si Si Co Si Si Co Si Si Co Si Si Co Si Si Co Si Si Co Si Si Co Si Si Co Si Si Co Si Si Ir Ir Si Si Ir Ir Ir Ir Ir Ir Si Si Ir Ir Ir Ir Ir Ir Si Si Ir Ir Ir Ir Ir Ir Si Si Ir Ir Ir Ir Ir Ir Si Si Ir Ir Ir Ir Ir Ir Si Si Ir Ir Ir Ir Ir Ir Si Si Ir Ir Ir Ir Ir Ir Si Si Ir Ir Ir Ir Ir Ir Si Si Ir Ir Ir Ir", "substrate_atoms": 84, "positions_from_the_learned_potential_A": [[-7.51, -5.3, 7.56], [-5.63, -4.03, 7.63], [-5.63, -1.28, 7.63], [-5.63, -2.65, 9.43], [-7.51, -1.32, 9.4], [-7.51, -3.99, 9.4], [-7.51, -5.31, 11.27], [-5.63, -3.98, 11.3], [-5.63, -1.32, 11.31], [-5.63, -2.65, 13.16], [-7.51, -1.33, 13.16], [-7.51, -3.98, 13.16], [-7.49, -5.32, 14.99], [-5.65, -4.0, 15.03], [-5.63, -1.4, 15.09], [-5.7, -2.88, 17.11], [-7.45, -1.36, 16.9], [-7.66, -4.16, 16.95], [-8.35, -5.91, 18.6], [-6.42, -3.61, 19.16], [-5.33, -1.31, 18.7], [-3.76, -5.3, 7.56], [-1.88, -4.03, 7.63], [-1.88, -1.28, 7.63], [-1.88, -2.65, 9.43], [-3.75, -1.32, 9.4], [-3.75, -3.99, 9.4], [-3.76, -5.31, 11.27], [-1.88, -3.98, 11.3], [-1.88, -1.32, 11.31], [-1.88, -2.65, 13.16], [-3.75, -1.33, 13.16], [-3.75, -3.98, 13.16], [-3.74, -5.3, 14.96], [-1.86, -3.99, 14.98], [-1.86, -1.29, 15.0], [-1.88, -2.65, 16.85], [-3.7, -1.33, 16.89], [-3.76, -3.95, 16.76], [-4.22, -5.04, 18.64], [-2.13, -3.99, 18.62], [-1.72, -1.44, 18.76], [-7.51, -10.61, 7.56], [-5.63, -9.34, 7.63], [-5.63, -6.58, 7.63], [-5.63, -7.96, 9.43], [-7.51, -6.62, 9.4], [-7.51, -9.29, 9.4], [-7.51, -10.62, 11.27], [-5.63, -9.29, 11.3], [-5.63, -6.63, 11.31], [-5.63, -7.96, 13.16], [-7.51, -6.63, 13.16], [-7.51, -9.29, 13.16], [-3.81, -0.0, 15.06], [-5.62, -9.3, 15.04], [-5.62, -6.64, 15.0], [-5.64, -7.94, 16.92], [-7.51, -6.7, 16.73], [-7.49, -9.29, 16.9], [-7.27, -10.59, 18.79], [-5.34, -9.33, 18.66], [-6.37, -6.95, 18.97], [-3.76, -10.61, 7.56], [-9.39, -9.34, 7.63], [-9.39, -6.58, 7.63], [-9.38, -7.96, 9.43], [-3.75, -6.62, 9.4], [-3.75, -9.29, 9.4], [-3.76, -10.62, 11.27], [-9.38, -9.29, 11.3], [-9.38, -6.63, 11.31], [-9.38, -7.96, 13.16], [-3.75, -6.63, 13.16], [-3.75, -9.29, 13.16], [-7.47, -0.01, 15.04], [-9.38, -9.23, 15.07], [-9.41, -6.62, 15.01], [-9.45, -7.81, 17.04], [-3.87, -6.52, 16.84], [-3.69, -9.3, 16.87], [-7.27, -0.05, 18.77], [-9.22, -9.23, 18.75], [-2.92, -6.96, 19.03], [-6.77, -10.5, 30.78], [-10.52, -10.51, 30.78], [-1.14, -1.66, 30.84], [-4.89, -8.74, 30.81], [-3.47, -1.66, 28.79], [-6.3, -8.74, 28.79], [-8.64, -10.06, 28.76], [-1.14, -0.33, 28.76], [-10.52, -10.5, 26.79], [-6.77, -10.51, 26.78], [-4.89, -8.74, 26.82], [-1.14, -1.66, 26.74], [-7.23, -8.74, 24.78], [-2.54, -1.66, 24.79], [-4.9, -10.06, 24.79], [-4.9, -0.35, 24.78], [-6.77, -10.52, 22.81], [-10.56, -10.47, 22.8], [-1.13, -1.73, 22.81], [-4.9, -8.76, 22.67], [-3.55, -1.68, 20.72], [-6.35, -8.76, 20.67], [-8.69, -10.08, 20.89], [-1.19, -0.37, 20.87], [-6.77, -3.42, 30.78], [-3.01, -3.43, 30.78], [-4.89, -5.2, 30.84], [-4.89, -1.66, 30.81], [-7.23, -5.2, 28.79], [-6.3, -1.66, 28.79], [-1.14, -2.99, 28.76], [-4.89, -3.87, 28.76], [-3.01, -3.43, 26.79], [-6.77, -3.43, 26.78], [-4.89, -1.66, 26.82], [-4.89, -5.2, 26.74], [-7.24, -1.65, 24.78], [-6.3, -5.2, 24.78], [-4.88, -2.99, 24.76], [-8.64, -3.88, 24.81], [-6.82, -3.43, 22.78], [-2.92, -3.41, 22.76], [-4.9, -5.3, 22.85], [-4.93, -1.68, 22.72], [-7.24, -5.23, 20.74], [-6.36, -1.68, 20.74], [-1.15, -2.97, 20.57], [-4.85, -3.91, 20.94], [-3.01, -6.96, 30.78], [-6.77, -6.97, 30.78], [-8.64, -8.74, 30.84], [-8.64, -5.2, 30.81], [-3.47, -8.74, 28.79], [-2.55, -5.2, 28.79], [-4.89, -6.53, 28.76], [-8.64, -7.41, 28.76], [-6.77, -6.97, 26.79], [-3.01, -6.97, 26.78], [-8.64, -5.2, 26.82], [-8.64, -8.74, 26.74], [-3.47, -5.2, 24.75], [-10.06, -8.74, 24.79], [-8.64, -6.53, 24.75], [-4.88, -7.42, 24.76], [-3.0, -7.03, 22.72], [-6.74, -7.0, 22.75], [-8.65, -8.73, 22.84], [-8.66, -5.19, 22.73], [-3.53, -8.77, 20.56], [-2.51, -5.2, 20.68], [-4.86, -6.51, 20.73], [-8.64, -7.47, 20.67]], "relaxed_positions_A": [[-7.51, -5.3, 7.56], [-5.63, -4.03, 7.63], [-5.63, -1.28, 7.63], [-5.63, -2.65, 9.43], [-7.51, -1.32, 9.4], [-7.51, -3.99, 9.4], [-7.51, -5.31, 11.27], [-5.63, -3.98, 11.3], [-5.63, -1.32, 11.31], [-5.63, -2.65, 13.16], [-7.51, -1.33, 13.16], [-7.51, -3.98, 13.16], [-7.49, -5.32, 15.02], [-5.66, -3.99, 15.03], [-5.64, -1.4, 15.1], [-5.71, -2.89, 17.16], [-7.45, -1.35, 16.92], [-7.67, -4.16, 16.96], [-8.31, -5.88, 18.66], [-6.47, -3.61, 19.19], [-5.31, -1.33, 18.75], [-3.76, -5.3, 7.56], [-1.88, -4.03, 7.63], [-1.88, -1.28, 7.63], [-1.88, -2.65, 9.43], [-3.75, -1.32, 9.4], [-3.75, -3.99, 9.4], [-3.76, -5.31, 11.27], [-1.88, -3.98, 11.3], [-1.88, -1.32, 11.31], [-1.88, -2.65, 13.16], [-3.75, -1.33, 13.16], [-3.75, -3.98, 13.16], [-3.74, -5.29, 14.99], [-1.86, -3.99, 14.98], [-1.87, -1.29, 15.0], [-1.89, -2.65, 16.85], [-3.71, -1.31, 16.91], [-3.77, -3.95, 16.77], [-4.27, -4.99, 18.68], [-2.14, -3.99, 18.62], [-1.72, -1.43, 18.75], [-7.51, -10.61, 7.56], [-5.63, -9.34, 7.63], [-5.63, -6.58, 7.63], [-5.63, -7.96, 9.43], [-7.51, -6.62, 9.4], [-7.51, -9.29, 9.4], [-7.51, -10.62, 11.27], [-5.63, -9.29, 11.3], [-5.63, -6.63, 11.31], [-5.63, -7.96, 13.16], [-7.51, -6.63, 13.16], [-7.51, -9.29, 13.16], [-3.81, 0.0, 15.07], [-5.63, -9.29, 15.04], [-5.62, -6.64, 15.01], [-5.64, -7.94, 16.95], [-7.51, -6.69, 16.76], [-7.49, -9.29, 16.92], [-7.25, -10.58, 18.82], [-5.33, -9.31, 18.7], [-6.32, -6.95, 18.98], [-3.76, -10.61, 7.56], [-9.39, -9.34, 7.63], [-9.39, -6.58, 7.63], [-9.38, -7.96, 9.43], [-3.75, -6.62, 9.4], [-3.75, -9.29, 9.4], [-3.76, -10.62, 11.27], [-9.38, -9.29, 11.3], [-9.38, -6.63, 11.31], [-9.38, -7.96, 13.16], [-3.75, -6.63, 13.16], [-3.75, -9.29, 13.16], [-7.47, -0.01, 15.06], [-9.39, -9.22, 15.09], [-9.4, -6.63, 15.02], [-9.45, -7.8, 17.07], [-3.88, -6.51, 16.86], [-3.68, -9.31, 16.9], [-7.25, -0.05, 18.8], [-9.21, -9.2, 18.8], [-2.92, -6.93, 19.05], [-6.76, -10.51, 30.85], [-10.52, -10.52, 30.85], [-1.13, -1.67, 30.91], [-4.89, -8.75, 30.88], [-3.47, -1.67, 28.86], [-6.3, -8.75, 28.86], [-8.64, -10.07, 28.83], [-1.13, -0.34, 28.83], [-10.52, -10.51, 26.86], [-6.76, -10.52, 26.85], [-4.88, -8.75, 26.89], [-1.13, -1.67, 26.81], [-7.24, -8.76, 24.84], [-2.53, -1.67, 24.85], [-4.9, -10.05, 24.86], [-4.89, -0.37, 24.84], [-6.75, -10.54, 22.85], [-10.57, -10.48, 22.84], [-1.13, -1.76, 22.86], [-4.89, -8.75, 22.75], [-3.54, -1.68, 20.76], [-6.33, -8.77, 20.73], [-8.66, -10.08, 20.96], [-1.16, -0.38, 20.92], [-6.76, -3.43, 30.85], [-3.01, -3.44, 30.85], [-4.88, -5.21, 30.91], [-4.89, -1.67, 30.88], [-7.22, -5.21, 28.86], [-6.3, -1.67, 28.86], [-1.13, -3.0, 28.83], [-4.88, -3.88, 28.83], [-3.01, -3.44, 26.86], [-6.76, -3.44, 26.85], [-4.88, -1.67, 26.89], [-4.88, -5.21, 26.81], [-7.24, -1.66, 24.84], [-6.28, -5.21, 24.85], [-4.88, -2.99, 24.85], [-8.63, -3.89, 24.87], [-6.79, -3.43, 22.84], [-2.95, -3.41, 22.81], [-4.9, -5.31, 22.91], [-4.91, -1.68, 22.81], [-7.25, -5.24, 20.83], [-6.32, -1.67, 20.81], [-1.12, -2.96, 20.53], [-4.85, -3.92, 20.98], [-3.01, -6.97, 30.85], [-6.76, -6.98, 30.85], [-8.64, -8.75, 30.91], [-8.64, -5.21, 30.88], [-3.47, -8.75, 28.86], [-2.55, -5.21, 28.86], [-4.89, -6.54, 28.83], [-8.64, -7.42, 28.83], [-6.76, -6.98, 26.86], [-3.01, -6.98, 26.85], [-8.64, -5.21, 26.89], [-8.64, -8.75, 26.81], [-3.47, -5.21, 24.82], [-10.05, -8.74, 24.85], [-8.63, -6.53, 24.83], [-4.88, -7.43, 24.83], [-2.98, -7.02, 22.75], [-6.76, -7.0, 22.81], [-8.64, -8.72, 22.89], [-8.67, -5.19, 22.81], [-3.53, -8.77, 20.59], [-2.5, -5.2, 20.69], [-4.86, -6.5, 20.77], [-8.63, -7.48, 20.67]], "largest_force_eV_per_A": 0.034}, "run_times": ["structure search with the learned potential PET-MAD and D3 (156 atoms): 445 s on 16 vCPUs (AMD EPYC).", "r²SCAN+rVV10 relaxation of a slab in our DFT code, 5 runs (72 to 156 atoms): 70 to 401 s each on 16 vCPUs (AMD EPYC).", "r²SCAN+rVV10 single point of a slab in our DFT code, 2 runs (156 atoms): 229 to 254 s each on 60 vCPUs (AMD EPYC, Intel Xeon).", "r²SCAN+rVV10 single point of a slab in our DFT code, 3 runs (72 to 84 atoms): 103 to 253 s each on 16 vCPUs (AMD EPYC, Intel Xeon)."]}